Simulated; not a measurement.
{"formula": "SrVO3", "space_group": "P4/mbm", "property": "magnetic ordering temperature, exchange couplings and magnons", "method": {"name": "r²SCAN linear response, with a classical Monte Carlo", "program": "The DFT code and UppASD 6.0.2", "known_error": "On insulators it came within a fifth of the measured ordering temperature for 10 of 16 in our first test, but within a quarter for only 3 of 11 in a second, where it gave 0.5 to 5 times the measured one."}, "notes": ["These values belong to the calculated collinear order, which may well not be the real one, and another order would have others.", "The spins are turned slightly, with all the electrons free to relax, and the energy is mapped on E = −Σ J e·e over pairs of unit vectors, so a positive J favours parallel spins.", "The response is on a k-mesh of 567 points, with 212 empty bands and a smearing of 0.1 eV.", "The response leaves out the U with which the crystal was relaxed.", "The Curie–Weiss temperature is much rougher than an ordering temperature, and can have the wrong sign where couplings compete.", "The remaining notes are on the crystal's structure and ground state.", "r²SCAN+U can choose the wrong magnetic order, or give one to a crystal that really has none.", "A U can give moments to a compound with one d electron that really has none, as it does the metal SrVO₃, and VO₂, whose ions really pair."], "caution": "Some of these results are doubtful; see the notes after them.", "structure": {"cell": {"a": 5.406, "c": 3.936}, "sites": [["Sr", "2a", 0, 0, 0], ["V", "2c", 0, 0.5, 0.5], ["O", "2d", 0, 0.5, 0], ["O", "4h", 0.2407, 0.7407, 0.5]], "relaxed_in": "r²SCAN+U (U = 1 eV on V)", "starting_structure": "a calculated one from the Open Quantum Materials Database"}, "values": {"neel_temperature_K": null}, "measured": ["Measurements find no magnetic order (for the crystal whose published structure has space group Pm-3m; quoted by Varignon et al., Nature Communications, 2019)."], "ground_state": {"method": "r²SCAN+U", "program": "dft", "energy_above_hull_meV_per_atom": 0, "magnetic_order": "antiferromagnetic"}, "notes_on_the_results": {"notes": ["Since this calculation closes the gap, none of the figures below is given as a value.", "In this calculation it is a metal, although the ground state has a gap, so what follows are a metal's couplings and may be far from the insulator's. Its spins are V 0.91 μB, with what they induce around them.", "The chief couplings in meV, each with the first atom's number of such neighbours and how their spins lie: V–V +7.4 (4 at 3.82 Å, parallel), −0.5 (2 at 3.94 Å, opposed), +1.4 (4 at 5.41 Å, parallel), −1.9 (8 at 5.49 Å, opposed), +11.1 (2 at 7.65 Å, parallel), −0.2 (2 at 7.65 Å, parallel), −4.7 (2 at 7.87 Å, parallel), +6.2 (4 at 8.60 Å, opposed), −0.1 (4 at 8.60 Å, opposed). They are chosen by strength, number and nearness, and the strongest left out is V–V +1.6 (2 at 11.81 Å, opposed).", "All of one atom's couplings add up to: V +43.6 meV. In such a sum each counts as positive where it favours this order. The model fades them out between 7 and 14 Å, and each sum is of the faded ones, though the chief couplings are given whole. In the model, parallel spins lie 7.0 meV per spin below this order, with the structure held.", "Cooled in UppASD, the model ends in a spiral or canted state, 11 meV per spin below this order. That gain is 33.6% of the cooled state's energy. In that state the V–V pairs at 7.87 Å that are parallel in this order have a mean cosine of −0.96, and the V–V pairs at 8.60 Å that are opposed in this order have a mean cosine of +0.14.", "In a classical Monte Carlo (UppASD) the cooled state orders at 189 K, against 253 K in mean field. That state isn't the collinear order that was calculated. Couplings from small turns may not hold so far from the calculated order, so they suggest only that turning some spins would lower it. Moments this small change their size as they turn, which the model leaves out, so the temperatures may be wrong by a factor of two or more. The Curie–Weiss temperature is +223 K.", "The remaining notes are on the crystal's structure and ground state.", "The crystal's relaxation began in space group Pnma with 20 atoms in the primitive cell, and ended within 0.03 Å of the higher symmetry of space group P4/mbm."]}, "run_times": {"this_property": ["r²SCAN single point (20 atoms, 64 k-points, spin-polarised, light settings): 20 s on 4 vCPUs (AMD EPYC).", "r²SCAN single point with exchange couplings (20 atoms, 567 k-points, spin-polarised): 36 min on 16 vCPUs (AMD EPYC).", "UppASD, classical Heisenberg Monte Carlo temperature scan with the model's ground state (4 spins and 388 couplings per cell, supercells of some thousands of spins): 69 s on 16 vCPUs (AMD EPYC).", "Together these used 9.9 vCPU-hours."]}}